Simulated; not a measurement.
{"formula": "SnGe", "space_group": "F-43m", "property": "electron–phonon coupling and superconductivity", "method": {"name": "An attempt at harmonic phonons and their coupling to the electrons by linear response in PBEsol, with spin–orbit coupling, and then at the isotropic Eliashberg equations, with an assumed μ* of 0.13, the conventional value (arXiv:cond-mat/9604124), which we take at the phonons' root mean square energy", "program": "dft"}, "notes": ["The second relaxation has no spin–orbit coupling.", "It's in PBEsol since we don't run r²SCAN's linear response with spin–orbit coupling.", "The remaining notes are on the crystal's structure and ground state.", "r²SCAN puts grey tin, the reference for Sn, about 0.1 eV per atom too far below white tin, the metal (against the real difference in Mehl et al., arXiv:2010.07168). So a metal's formation energy can be about 0.1 eV too high for each Sn atom, as our fit to measured intermetallics also finds, with a wide scatter. That changes its energy above the hull only where elemental Sn is a competing phase."], "caution": "Some of these results are doubtful; see the notes after them.", "structure": {"cell": {"a": 6.129}, "sites": [["Sn", "4a", 0, 0, 0], ["Ge", "4c", 0.25, 0.25, 0.25]], "relaxed_in": "r²SCAN", "starting_structure": "a calculated one from the Alexandria database"}, "values": {"electron_phonon_coupling_lambda": null, "superconducting_temperature_K": null}, "ground_state": {"method": "r²SCAN", "program": "dft", "energy_above_hull_meV_per_atom": 30, "magnetic_order": "none"}, "notes_on_the_results": {"notes": ["No value is given. It is a semimetal or a poor metal, with a plasma energy of 1.0 eV in PBEsol, whose few carriers depend too much on the functional and the mesh.", "The run's numbers follow all the same. They may be far off.", "The DFT code relaxed the crystal again in PBEsol, where its volume is 0.6% smaller. Linear response gave its harmonic phonons and their coupling to the electrons, with spin–orbit coupling, on a mesh that stands for a supercell 13 Å wide. The electrons' smearing of 0.4 eV, with which the phonons were calculated, can hide a weak charge-density wave. For the sums over the Fermi surface, the phonons and their coupling were interpolated onto a much denser mesh.", "Coupling: λ = 0.03, with 0.04 states per eV per atom at PBEsol's Fermi level. The phonons that couple have a logarithmic mean of 10.2 meV and a root mean square of 19.5 meV, so λ⟨ω²⟩ = 11 meV². That product goes inversely as the mass of the atoms that move, so it weighs light atoms most, and compares the strength of scattering only between crystals of like masses. The highest phonon is 28.7 meV.", "Phonons under 17.6 meV give half of λ. By wavevector, the 1% of the zone that couples most strongly gives half. The three lowest of the 6 branches give 54%. By the atoms that move, Sn gives 0.01 and Ge gives 0.01.", "Transition: the isotropic Eliashberg equations give none down to 0.1 K with an assumed repulsion of μ* = 0.13, or even 0.10.", "The coupling makes the electrons 1 + λ = 1.03 times as heavy, and with that their heat capacity over the temperature is γ = 0.21 mJ/(mol K²) per formula unit. The bands alone give a plasma energy of E = 1.0 eV and a Fermi speed of v = 0.49 × 10⁶ m/s, in the mean over directions. With no isotropic transition, no gap, penetration depth or coherence length is given.", "With an eighth of the points on the mesh for the Fermi surface, λ comes out 3% lower. The full mesh's density of states is within 3% of the converged one. The phonons' own mesh wasn't refined. The phonons were calculated directly at none of the wavevectors that would double the primitive cell, so an instability there could be missed.", "The remaining notes are on the crystal's structure and ground state.", "Only estimates put some other structures of this formula higher, so one may still be lower. They rest partly on a stored DFT result in the DFT code's r²SCAN+rVV10, shifted by a fit to the scale of the DFT code's r²SCAN, and partly on a structure that a learned potential relaxed, and DFT didn't.", "The ground state's bands, in r²SCAN, touch or overlap only slightly, and that functional can close a real gap."], "on_the_method": {"known_error": "In our tests on 11 heavy superconductors it gave 0.4 to 3.4 times the measured transition temperatures, and typically 0.8 times. Those runs had passed the checks that this one failed."}}, "run_times": {"this_property": ["PBEsol single point (2 atoms, 6×6×6 k-mesh): 4 s on 4 vCPUs (AMD EPYC).", "PBEsol relaxation, 2 runs (2 atoms): 6 s (12×12×12 k-mesh, 4 steps) and 7 s (15×15×15 k-mesh, 3 steps) on 4 vCPUs (AMD EPYC).", "PBEsol+SOC DFPT electron–phonon coupling with its ground state, Boltzmann resistivity and Eliashberg equations (2 atoms, 9×9×9 k-mesh, 3×3×3 q-mesh, 22×22×22 fine k- and q-mesh): 8.1 min on 16 vCPUs (AMD EPYC).", "Together these used 2.2 vCPU-hours."]}}